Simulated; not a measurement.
{"formula": "C28H26Mn2N4O10", "space_group": "P-1", "property": "surface energy and band edges", "of": {"face": "(1 1 1)", "termination": "H, with O at 0.12 Å beneath it as cut"}, "method": {"name": "r²SCAN+rVV10 on a slab", "program": "dft"}, "notes": ["The cut breaks 4.0 Mn–O (2.10 to 2.12 Å) bonds per nm², for the two new faces together.", "The slab is bare and stoichiometric. A learned potential (PET-OMat) chose its cut and starting positions, from which r²SCAN+rVV10 relaxed it, with its middle held.", "The remaining notes are on the crystal's structure and ground state.", "Without a U, the gap in r²SCAN+rVV10 of a compound with moments on an open d shell can be several times too narrow.", "r²SCAN+rVV10 can choose the wrong magnetic order, or give one to a crystal that really has none."], "caution": "Some of these results are doubtful; see the notes after them.", "values": {"surface_energy_J_per_m2": null, "ionisation_energy_eV": null, "electron_affinity_eV": null}, "structure": {"cell": {"a": 7.525, "b": 9.782, "c": 10.409, "alpha": 77.48, "beta": 67.97, "gamma": 67.88}, "sites": [["N", "2i", 0.1022, 0.0763, 0.1817], ["N", "2i", 0.3926, 0.8396, 0.0638], ["H", "2i", 0.0795, 0.8169, 0.6404], ["H", "2i", 0.167, 0.5847, 0.025], ["H", "2i", 0.1004, 0.206, 0.8543], ["H", "2i", 0.1364, 0.4902, 0.6725], ["H", "2i", 0.1565, 0.3711, 0.4172], ["H", "2i", 0.1613, 0.0825, 0.4812], ["H", "2i", 0.265, 0.5933, 0.7641], ["H", "2i", 0.3081, 0.5081, 0.5052], ["H", "2i", 0.2925, 0.4149, 0.1644], ["H", "2i", 0.314, 0.0221, 0.7653], ["H", "2i", 0.38, 0.9517, 0.4539], ["H", "2i", 0.4337, 0.2091, 0.3266], ["H", "2i", 0.4127, 0.369, 0.9109], ["Mn", "2i", 0.2645, 0.8682, 0.2862], ["C", "2i", 0.0484, 0.6706, 0.3841], ["C", "2i", 0.0431, 0.8079, 0.7525], ["C", "2i", 0.091, 0.6779, 0.9655], ["C", "2i", 0.0743, 0.4236, 0.5145], ["C", "2i", 0.0603, 0.2031, 0.9657], ["C", "2i", 0.1445, 0.683, 0.822], ["C", "2i", 0.1542, 0.0809, 0.0425], ["C", "2i", 0.2216, 0.4371, 0.5754], ["C", "2i", 0.313, 0.9484, 0.9772], ["C", "2i", 0.3732, 0.2896, 0.6047], ["C", "2i", 0.3756, 0.934, 0.8355], ["C", "2i", 0.4017, 0.3102, 0.1265], ["C", "2i", 0.4809, 0.197, 0.2165], ["C", "2i", 0.4686, 0.2863, 0.987], ["O", "2i", 0.0502, 0.7815, 0.431], ["O", "2i", 0.1468, 0.6372, 0.2632], ["O", "2i", 0.2472, 0.9892, 0.4387], ["O", "2i", 0.389, 0.1772, 0.5564], ["O", "2i", 0.4755, 0.2912, 0.6776]], "relaxed_in": "r²SCAN+rVV10", "starting_structure": "a measured one from the Crystallography Open Database", "slab": {"atoms": 210, "thickness_A": 19.8, "surface_cell": {"a": 9.84, "b": 10.31, "gamma": 77.7}}}, "ground_state": {"method": "r²SCAN+rVV10", "program": "dft", "energy_above_hull_meV_per_atom": 168, "magnetic_order": "ferromagnetic", "kind_of_order_is_decided_in_this_method": false}, "notes_on_the_results": {"notes": ["More than 3.5 Å below the face, neighbouring atoms move 0.8 Å against each other as the slab relaxes, so it may no longer be a piece of this crystal. So its figures are unreliable, and none is given as a value.", "The remaining notes are on the crystal's structure and ground state.", "The magnetic order is undecided, since the lowest states are too close to rank with confidence."], "on_the_method": {"known_error": "None applies, since it gives no value."}}, "run_times": {"this_property": ["The learned potential PET-OMat, first guess at the structure, which DFT may not use (70 atoms): 32 s on 4 vCPUs (AMD EPYC).", "The learned potential PET-OMat, screening and relaxations of candidate slabs, 6 runs: from 10 s (at most 96 atoms) to 19 min (at most 200 atoms, 8 faces) on 16 vCPUs (Intel Xeon), summing to 38 min.", "r²SCAN+rVV10 relaxation in a fixed cell, 6 runs (spin-polarised, cell with vacuum): from 1.7 min (140 atoms, 4 k-points, 15 steps) to 7.0 min (210 atoms, 6 k-points, 17 steps) on 16 vCPUs (AMD EPYC), summing to 24 min.", "r²SCAN+rVV10 single point, 12 runs (spin-polarised): from 19 s (70 atoms, 24 k-points) to 2.2 min (210 atoms, 9 k-points, cell with vacuum) on 16 vCPUs (AMD EPYC), summing to 12 min.", "r²SCAN+rVV10 single point with band energies, 4 runs (spin-polarised): from 13 s (70 atoms, 12 k-points, bands at 1 k-point) to 4.2 min (210 atoms, 9 k-points, bands at 14 k-points, cell with vacuum) on 16 vCPUs (AMD EPYC), summing to 11 min.", "HSE06 single point with band energies (70 atoms, 12 k-points, bands at 2 k-points, spin-polarised): 44 s on 32 vCPUs (AMD EPYC).", "HSE06 single point, 2 runs (140 atoms, spin-polarised, cell with vacuum): 2.2 min (2 k-points) and 4.7 min (4 k-points) on 16 vCPUs (AMD EPYC).", "Together these used 25 vCPU-hours.", "These runs were for 3 cuts of its faces together."]}}